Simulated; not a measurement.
{"formula": "RbBrO4", "space_group": "Pnma", "property": "lattice thermal conductivity", "of": {"temperature_K": 300}, "method": {"name": "the phonons' Boltzmann equation with three-phonon, four-phonon and isotope scattering, and wave-like tunnelling between branches, on forces from r²SCAN", "program": "The DFT code, phono3py 4.13 and FourPhonon 1.3, with our own scripts for the force constants", "known_error": "In our tests near 300 K, some in PBEsol, crystals that were too anharmonic for this method or had imaginary modes came out at 0.3 to 4 times the measured value."}, "notes": ["The crystal is taken as perfectly ordered, and any mixing of its elements on one kind of site, as in a solid solution, would usually lower the conductivity, and greatly if their masses differ widely.", "An element's sites are numbered in the order in which the structure lists them.", "Wavevectors q are in the reciprocal axes of the conventional cell.", "The remaining notes are on the crystal's structure and ground state.", "The gap in r²SCAN is typically 20 to 30% too narrow, by our tests."], "caution": "Some of these results are doubtful; see the notes after them.", "values": {"conductivity_W_per_m_K": null}, "structure": {"cell": {"a": 9.371, "b": 6.01, "c": 7.705}, "sites": [["Rb", "4c", 0.1782, 0.25, 0.1606], ["Br", "4c", 0.0725, 0.25, 0.6853], ["O", "4c", 0.2061, 0.25, 0.5515], ["O", "4c", 0.4225, 0.25, 0.9187], ["O", "8d", 0.0824, 0.0308, 0.8085]], "relaxed_in": "r²SCAN", "starting_structure": "a calculated one from the Materials Cloud three-dimensional crystals database, as copied in the data set Massive Atomic Diversity"}, "ground_state": {"method": "r²SCAN", "program": "dft", "energy_above_hull_meV_per_atom": 253, "magnetic_order": "none"}, "notes_on_the_results": {"notes": ["The conductivity isn't settled, since at 300 K the calculated widths of its phonons are on average 54.2% of their frequencies, counting none as over 100%, and we trust this perturbation theory only up to 8%. Without four-phonon scattering, whose calculated rates are unsure once they are so high, the mean width would be 8.5%. The fitted force constants give no imaginary phonon.", "The solution itself came to 0.70 W/(m K), as a mean over directions. That and the figures below may be far off, and count as no values. In our tests, crystals that were too anharmonic mostly came out at 0.4 to 0.9 times their measured conductivities, but CuI at 4 times. The force constants were fitted to the forces in 58 randomly displaced supercells, with Born charges found by perturbation theory with r²SCAN.", "By direction, the solution came to 0.75 W/(m K) along a, 0.69 along b and 0.68 along c.", "The heat capacity is 1.76 MJ/(m³ K). In displacements as large as classical thermal motion's, the cubic forces are 17% of the harmonic ones. The strongest bonds set that figure, which says little of a loosely held atom. Over all the modes, most of which carry little heat, the phonons' widths are on average 54.2% of their frequencies, and would be 8.5% without four-phonon scattering. Four-phonon collisions make 70% of the scattering of those that carry the heat.", "Half of the heat is carried by phonons below 25 cm⁻¹, and nine tenths below 410, in a spectrum that reaches 931 and whose widest gap runs from 429 to 825. Half is carried by free paths of over 0.66 nm, in modes that hold 0.96% of the heat capacity. Half is carried by phonons that are faster than 1.2 km/s, and half by those that live longer than 0.76 ps. These medians follow whichever modes still carry the heat, so more scattering can raise them.", "By frequency, in steps of 50 cm⁻¹ from zero, the shares of the heat are 63, 15, 2, 0, 0, 0, 3, 3 and 13%, with 1% above 450. By branch, counted from the lowest at each wavevector, the first 6 carry 22, 19, 17, 1, 1 and 1%, and the other 66 together 39%.", "These are the 8 modes with the largest shares of the heat on this mesh of 245 wavevectors, each with its number of equivalent wavevectors, its frequency, speed and lifetime, and their joint share: branch 3 at q = (0, 1/7, 0), ×2, 21 cm⁻¹, 2.5 km/s, 1.9 ps, 4.6%; branch 3 at q = (1/5, 0, 0), ×2, 19 cm⁻¹, 2.5 km/s, 2.2 ps, 4.5%; branch 2 at q = (0, 0, 1/7), ×2, 10 cm⁻¹, 1.6 km/s, 6.3 ps, 4.4%; branch 1 at q = (0, 1/7, 0), ×2, 10 cm⁻¹, 1.2 km/s, 6.8 ps, 3.9%; branch 3 at q = (0, 0, 1/7), ×2, 19 cm⁻¹, 3.0 km/s, 1.4 ps, 3.1%; branch 1 at q = (1/5, 0, 0), ×2, 10 cm⁻¹, 1.5 km/s, 3.8 ps, 2.7%; branch 1 at q = (1/5, 1/7, 0), ×4, 10 cm⁻¹, 1.1 km/s, 4.0 ps, 2.5%; branch 1 at q = (1/5, 1/7, 1/7), ×8, 14 cm⁻¹, 1.3 km/s, 1.4 ps, 2.4%. The modes nearest Γ also stand for the longer waves that the mesh misses, so their shares, and those of the lowest frequencies, depend on the mesh. The four-phonon rates are sampled at random, so the lifetime and share of a mode that is scattered mostly that way can be far off.", "It would be 25% higher without four-phonon scattering, the same with one isotope of each element, and the same by relaxation times. Tunnelling between modes gives 94% of it, or 0.66 W/(m K), which is left out of the shares of the heat above. In grains of 100 nm, whose walls scatter every phonon, it is 0.70 W/(m K), or 100% as much. That includes 0.66 W/(m K) of tunnelling, which was calculated again with the walls' scattering added to the modes' widths. Of the heat in those grains, tunnelling aside, half is carried below 25 cm⁻¹ and nine tenths below 410, and the lowest three branches carry 57%. With tunnelling, the conductivity within such a grain is 0.75 W/(m K) along a, 0.68 along b and 0.68 along c. Tunnelling isn't calculated again for the mean values without four-phonon scattering and with one isotope of each element, but is held at 0.66 W/(m K).", "By the fitted force constants, the lowest optical mode at Γ is 36 cm⁻¹, moving the atoms mostly along b, with 48% of its kinetic energy on Rb, 40% on O (24% on O2 and 16% on O3) and 12% on Br; and the lowest mode of the waves that double the cell, at q = (0, 0, 1/2), is 23 cm⁻¹, moving the atoms mostly along b, with 38% of its kinetic energy on Rb, 32% on O (16% on O3 and 12% on O2) and 30% on Br. Under 40 cm⁻¹ the fit can be off by tens of cm⁻¹, and can hide a weak instability. A mode can be low because its atoms are heavy, so these shares needn't show which atom is held most loosely.", "At 300 K its phonons are strongly damped. Heat then also shifts their frequencies, which is left out, and can change the value by a third or more. The widths and the four-phonon share may be too high, and the conductivity too low, since the crystal has stiff bonds, with phonons up to 931 cm⁻¹, and where such bonds swing, as in a molecular ion, this method can overstate four-phonon scattering.", "A separate calculation of its harmonic spectrum, by frozen waves, found no imaginary mode at its own wavevectors."]}, "run_times": {"this_property": ["Drawing of randomly displaced supercells: 2 s on 4 vCPUs (AMD EPYC).", "r²SCAN single point, 58 runs: from 4 s (120 atoms, 1 k-point) to 42 s (120 atoms, 4 k-points) on 16 vCPUs, summing to 11 min.", "r²SCAN single point, 4 runs (72 atoms, 2 k-points): 14 to 16 s each on 4 vCPUs (Intel Xeon), summing to 58 s.", "r²SCAN DFPT permittivity and Born charges with their ground state (24 atoms, 24 k-points, further k-points of its own for the field's response): 8 s on 16 vCPUs (AMD EPYC).", "phono3py and FourPhonon, phonon Boltzmann transport with three-phonon scattering and randomly sampled four-phonon processes, after a fit of force constants to given forces (24 atoms, 245 three-phonon q-points): 5.3 min on 16 vCPUs (Intel Xeon).", "Together these used 4.5 vCPU-hours."]}}